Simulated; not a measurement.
{"formula": "Cs2LiRuBr6", "space_group": "P-3m1", "property": "Bader charges", "method": {"name": "r²SCAN+rVV10, with Bader's analysis of the density", "program": "our DFT code", "known_error": "In our tests on over 100 crystals, our DFT code's and VASP's mean charges of an element differed by 0.01 e in the median, and by about 0.3 e at most, in perchlorates, where our DFT code's match a calculation with all the electrons."}, "notes": ["A Bader charge is not an oxidation state: in a salt it's usually smaller, and in an alloy it also counts how the atoms share the space.", "Our own script averages the atoms' charges, and gives any maximum of the density on a bond between two like atoms of a non-metal or metalloid to those atoms.", "The remaining notes are on the crystal's structure and ground state.", "Without a U, the gap in r²SCAN+rVV10 of a compound with moments on an open d shell can be several times too narrow.", "r²SCAN+rVV10 can choose the wrong magnetic order, or give one to a crystal that really has none."], "caution": "The crystal's structure or ground state is in some doubt; see the notes after the results.", "values": {"mean_charges_e": {"Cs": 0.86, "Li": 0.9, "Ru": 0.93, "Br": -0.59}, "mean_basin_volumes_Å3": {"Cs": 37.2, "Li": 3.6, "Ru": 14.8, "Br": 35.0}}, "structure": {"cell": {"a": 7.448, "c": 6.297}, "sites": [["Cs", "2d", "1/3", "2/3", 0.25], ["Li", "1a", 0, 0, 0], ["Ru", "1b", 0, 0, 0.5], ["Br", "6i", 0.1602, 0.8398, 0.7317]], "relaxed_in": "r²SCAN+rVV10", "starting_structure": "a calculated one, made by putting other elements into a structure from the Materials Project or the Crystallography Open Database and relaxing it with the learned potential PET-OMat"}, "ground_state": {"method": "r²SCAN+rVV10", "program": "our DFT code", "energy_above_hull_meV_per_atom": 0, "magnetic_order": "antiferromagnetic", "kind_of_order_is_decided_in_this_method": false}, "notes_on_the_results": {"notes": ["The remaining notes are on the crystal's structure and ground state.", "The magnetic order is undecided, since the lowest states are too close to rank with confidence.", "In its magnetic order, a distortion shifts atoms by up to 0.02 Å, which is averaged out in the structure that is given.", "The ground state leaves out spin–orbit coupling, which is strong on Ru, and can change or remove the moments, and with them the order and any gap."]}, "run_times": {"this_property": ["Our DFT code, r²SCAN+rVV10 single point with Bader charges (20 atoms, 60 k-points, spin-polarised): 84 s on 16 vCPUs (Intel Xeon)."]}}